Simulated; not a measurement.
{"material": "amorphous Si₀.₈Zr₀.₂O₂ on monolayer MoS₂", "family": "amorphous insulators on monolayer channels", "design": {"channel": "MoS2", "host": "Si", "guest": "Zr", "share": 0.2, "nitrogen": 0}, "what": "one periodic stack of amorphous Si₀.₈Zr₀.₂O₂ and monolayer MoS₂, with two interfaces", "formula": "Mo12Zr8H8O84S24Si32", "method": "A stack is periodic, with one perfect trigonal prismatic sheet of 12 formula units between the two faces of a film of the insulator. The film was melted and quenched alone by the learned potential PET-MAD, with every mass set to 25 u, and four hydrogens on each face, which extra anions balance (two H₂O in an oxide). Restraints kept it within 21 Å, the anions apart, and each hydrogen on an anion near its face. That potential, with D3's dispersion, laid the sheet on the film and set the stack's height. Then r²SCAN+rVV10 relaxed its atoms for up to about eight steps at Γ, and r²SCAN at one other k-point lined up the sheet and the film's middle by the potentials at their atoms. The insulator's edges are medians over 6 cells of the glass alone, which PET-MAD quenched and r²SCAN relaxed. They are from PBE0 with 1/ε∞ of exact exchange, in one snapshot of PET-MAD's zero-point and 300 K vibrations. The sheet is cut from the 2H crystal, as r²SCAN+rVV10 relaxes that. Its edges are the free sheet's in HSE06, each moved as spin–orbit coupling moves r²SCAN's. The code is our DFT code, but for the crystal, the spin–orbit shifts and the glass's ε∞, which are VASP's.", "check_against_measurements": {"summary": "This method failed its check, against 20 barriers for holes by photoemission on MoS₂ and WS₂ of one or more layers. A change of insulator was 1.31 eV off (root mean square), where 0.5 was allowed and predicting no change gives 1.28. The values were 1.0 eV off, and the worst, one each of TiO₂ and ZnO, 2.5 eV. Three changes of channel on silica were 0.95 eV off, against 0.57. Six conduction edges by internal photoemission were from 0.4 eV too low to 1.4 eV too high. These figures are from before hydrogen was tethered to the anions in the melt. The channel's gap, which the barrier for electrons subtracts, is unchecked, as are the density, the permittivity and the bonds.", "properties": {}}, "caveats": ["The barriers rest on the dipoles of the film's faces, which the potential and the assumed amount of hydrogen set, and the standard errors leave that out. The potential feels no long-range field, and nothing keeps a film unpolarised. So a stack's barriers are for the film's middle, between faces whose own can differ by 2 eV. An insulator that is grown on a sheet may meet it quite differently, and its screening of the sheet's gap isn't included.", "A stack has a gap if r²SCAN gives it over 0.3 eV at its one k-point. The others are averaged in, and the mean is unsound if they are the majority.", "By our own rule, a cell is partly crystallised if its cations' strongest Bragg peak is over half a perfect crystal's. Glassy ones have 0.15 to 0.4 of it, and some lie between.", "The hybrid's gaps of these glasses can miss those of real films by about 2 eV either way. Silica's is 9.9 eV against a measured 8.9 (Afanas'ev and Stesmans, 2000).", "The quick quench leaves defects in some films, such as molecules of water, or silicon with under four anions."], "against_photoemission": "This very pair wasn't compared. In the check's SiO₂ on monolayer MoS₂, the insulator's conduction edge over the channel's valence edge is 1.41 eV above one group's measured value. In the check's SiO₂ on multilayer MoS₂, the insulator's conduction edge over the channel's valence edge is 0.97 eV above one group's measured value. This design may miss by another amount.", "this_stack": {"electron_barrier_ev": 2.983, "hole_barrier_ev": 3.91, "r2scan_gap_at_one_k_point_ev": 2.132}, "mean_of_all_stacks": {"electron_barrier_ev": 2.997, "hole_barrier_ev": 3.896, "percent_with_a_gap": 100.0}, "partly_crystallised": false, "strongest_bragg_peak_of_the_cations": 0.172, "closest_pair_across_without_hydrogen": {"atoms": "S–O", "angstrom": 2.88}, "hydrogens_on_no_anion": 0, "oxygens_with_two_or_more_hydrogens": 0, "silicons_with_under_four_anions": 0, "quench_ps": 13.8, "structure_from_learned_potential": {"lattice_angstrom": [[11.0, 0.0, 0.0], [-5.5, 9.526, 0.0], [0.0, 0.0, 27.45]], "sites_fractional": [["Mo", 0.1586, 0.6704, 0.056], ["S", 0.8267, 0.3373, 0.9987], ["S", 0.8245, 0.3358, 0.1118], ["Mo", 0.3239, 0.0014, 0.0544], ["S", 0.9916, 0.6706, 0.9996], ["S", 0.9912, 0.6701, 0.1126], ["Mo", 0.1577, 0.1688, 0.0552], ["S", 0.8251, 0.8359, 0.9988], ["S", 0.8247, 0.8365, 0.1122], ["Mo", 0.3264, 0.5036, 0.0559], ["S", 0.9915, 0.1691, 0.9989], ["S", 0.9919, 0.1691, 0.1121], ["Mo", 0.4926, 0.8361, 0.0552], ["S", 0.1601, 0.5049, 0.0001], ["S", 0.1587, 0.5032, 0.1126], ["Mo", 0.4915, 0.3355, 0.0546], ["S", 0.1564, 0.0019, 0.9985], ["S", 0.1588, 0.0031, 0.1117], ["Mo", 0.6587, 0.6701, 0.0554], ["S", 0.3244, 0.3366, 0.9986], ["S", 0.3255, 0.3353, 0.1118], ["Mo", 0.8254, 0.0022, 0.0554], ["S", 0.4922, 0.6693, 0.9989], ["S", 0.493, 0.6711, 0.1122], ["Mo", 0.6588, 0.1689, 0.0547], ["S", 0.3249, 0.8344, 0.9985], ["S", 0.3267, 0.8378, 0.1119], ["Mo", 0.8254, 0.5032, 0.0555], ["S", 0.4921, 0.169, 0.9978], ["S", 0.4899, 0.1667, 0.1102], ["Mo", 0.9907, 0.8361, 0.0558], ["S", 0.6593, 0.5037, 0.9986], ["S", 0.6577, 0.5027, 0.1116], ["Mo", 0.9921, 0.3357, 0.0556], ["S", 0.6594, 0.0021, 0.9984], ["S", 0.6587, 0.0033, 0.1117], ["Si", 0.158, 0.6869, 0.4446], ["O", 0.464, 0.635, 0.7898], ["O", 0.6113, 0.5939, 0.4573], ["Zr", 0.9757, 0.9934, 0.4031], ["O", 0.8111, 0.5245, 0.2318], ["O", 0.0333, 0.7263, 0.2777], ["O", 0.8501, 0.6504, 0.6012], ["O", 0.6128, 0.7008, 0.3692], ["Si", 0.4057, 0.6907, 0.8357], ["Si", 0.2413, 0.4119, 0.5244], ["O", 0.5708, 0.3164, 0.5924], ["Si", 0.4295, 0.7968, 0.6734], ["O", 0.67, 0.3264, 0.2968], ["O", 0.7854, 0.3572, 0.6832], ["O", 0.8913, 0.3247, 0.4352], ["Si", 0.5234, 0.6336, 0.419], ["O", 0.931, 0.7365, 0.7513], ["Zr", 0.7375, 0.4434, 0.6294], ["O", 0.0608, 0.8427, 0.5306], ["O", 0.2806, 0.6546, 0.6729], ["O", 0.8752, 0.0981, 0.3933], ["Si", 0.9547, 0.0602, 0.6112], ["Si", 0.6916, 0.2066, 0.7085], ["Si", 0.0628, 0.7569, 0.7188], ["O", 0.707, 0.0915, 0.6773], ["O", 0.1936, 0.3811, 0.4681], ["O", 0.9065, 0.1788, 0.6057], ["Zr", 0.9361, 0.2666, 0.7889], ["O", 0.7721, 0.4533, 0.3817], ["Zr", 0.7996, 0.4369, 0.4511], ["Si", 0.0783, 0.1329, 0.8093], ["Si", 0.412, 0.1597, 0.7436], ["Si", 0.1653, 0.8878, 0.2769], ["O", 0.4524, 0.2292, 0.8764], ["O", 0.0625, 0.206, 0.7593], ["O", 0.2733, 0.1374, 0.7154], ["O", 0.4852, 0.7345, 0.4507], ["O", 0.1539, 0.0349, 0.3752], ["Si", 0.2177, 0.4506, 0.415], ["O", 0.379, 0.0543, 0.4122], ["O", 0.191, 0.5833, 0.4126], ["Si", 0.1279, 0.5941, 0.6493], ["O", 0.3784, 0.0267, 0.7784], ["O", 0.5434, 0.7216, 0.8693], ["O", 0.0178, 0.4498, 0.8205], ["O", 0.2763, 0.756, 0.4868], ["O", 0.5549, 0.7694, 0.6529], ["O", 0.6241, 0.1737, 0.3762], ["O", 0.6429, 0.5385, 0.6625], ["O", 0.449, 0.9173, 0.6354], ["O", 0.772, 0.6331, 0.3125], ["Si", 0.4034, 0.7283, 0.501], ["Si", 0.8688, 0.6645, 0.2638], ["Si", 0.9842, 0.3489, 0.5943], ["Si", 0.4126, 0.304, 0.8332], ["O", 0.025, 0.6208, 0.6857], ["O", 0.8218, 0.283, 0.2315], ["O", 0.5997, 0.2815, 0.4589], ["O", 0.2764, 0.093, 0.6209], ["O", 0.3477, 0.5815, 0.529], ["O", 0.5036, 0.8609, 0.5359], ["Si", 0.7334, 0.3167, 0.3482], ["O", 0.063, 0.426, 0.6446], ["O", 0.0412, 0.0242, 0.47], ["O", 0.7484, 0.2071, 0.763], ["O", 0.5732, 0.0359, 0.4627], ["O", 0.9675, 0.1594, 0.8424], ["Si", 0.1807, 0.0518, 0.6684], ["Si", 0.5416, 0.1368, 0.4279], ["Si", 0.1013, 0.4984, 0.8724], ["O", 0.5908, 0.2838, 0.2056], ["O", 0.0716, 0.6086, 0.9017], ["O", 0.5318, 0.1788, 0.7061], ["Si", 0.7018, 0.6483, 0.5077], ["Si", 0.9123, 0.7927, 0.804], ["Si", 0.5798, 0.6329, 0.828], ["O", 0.4488, 0.8581, 0.7288], ["O", 0.9733, 0.743, 0.849], ["O", 0.8591, 0.7914, 0.236], ["O", 0.1097, 0.8868, 0.6819], ["O", 0.6606, 0.1087, 0.5587], ["Si", 0.929, 0.9392, 0.2667], ["O", 0.0117, 0.5967, 0.4748], ["O", 0.2632, 0.9199, 0.3249], ["O", 0.0103, 0.9633, 0.8045], ["O", 0.7427, 0.718, 0.8121], ["O", 0.8484, 0.8981, 0.3205], ["O", 0.865, 0.7839, 0.3982], ["O", 0.1564, 0.805, 0.4103], ["O", 0.9195, 0.0646, 0.2405], ["O", 0.4109, 0.0575, 0.5281], ["Si", 0.535, 0.0219, 0.5204], ["O", 0.0185, 0.0419, 0.5613], ["O", 0.8158, 0.8172, 0.5089], ["O", 0.5128, 0.4706, 0.8458], ["O", 0.8857, 0.4161, 0.579], ["O", 0.0552, 0.0867, 0.6571], ["O", 0.3803, 0.8183, 0.8215], ["Zr", 0.6804, 0.6939, 0.622], ["Si", 0.9834, 0.9294, 0.5175], ["O", 0.1336, 0.6635, 0.5971], ["O", 0.3114, 0.3219, 0.542], ["Zr", 0.9877, 0.6471, 0.5507], ["O", 0.608, 0.6234, 0.5562], ["O", 0.7832, 0.5583, 0.5087], ["Si", 0.7258, 0.355, 0.2412], ["O", 0.2672, 0.568, 0.8608], ["O", 0.4652, 0.2925, 0.7792], ["Si", 0.933, 0.2629, 0.3882], ["O", 0.2567, 0.9067, 0.2283], ["O", 0.0935, 0.9878, 0.2742], ["O", 0.2387, 0.2217, 0.8306], ["O", 0.1862, 0.7764, 0.7556], ["O", 0.3784, 0.501, 0.3997], ["O", 0.1027, 0.332, 0.3798], ["O", 0.099, 0.3759, 0.5534], ["O", 0.0489, 0.3648, 0.9082], ["Zr", 0.3877, 0.1993, 0.5651], ["Si", 0.7686, 0.7441, 0.3503], ["Zr", 0.6494, 0.992, 0.6159], ["O", 0.8735, 0.3036, 0.3394], ["Si", 0.3501, 0.8698, 0.7698], ["O", 0.8012, 0.919, 0.6175], ["Si", 0.2412, 0.9543, 0.3811], ["H", 0.5754, 0.3472, 0.1858], ["H", 0.3413, 0.9953, 0.2239], ["H", 0.8824, 0.2918, 0.2585], ["H", 0.8324, 0.0636, 0.2359], ["H", 0.9174, 0.6468, 0.8593], ["H", 0.0221, 0.2758, 0.8922], ["H", 0.4008, 0.1284, 0.8767], ["H", 0.1008, 0.6986, 0.8869]]}, "structure_after_r2scan": {"lattice_angstrom": [[11.0, 0.0, 0.0], [-5.5, 9.526, 0.0], [0.0, 0.0, 27.45]], "sites_fractional": [["Mo", 0.0864, 0.6699, 0.0561], ["S", 0.7544, 0.3366, 0.998], ["S", 0.7535, 0.3362, 0.1114], ["Mo", 0.2526, 0.0025, 0.0549], ["S", 0.9204, 0.6702, 0.9987], ["S", 0.9191, 0.6696, 0.1125], ["Mo", 0.0866, 0.1695, 0.0553], ["S", 0.7533, 0.8361, 0.9984], ["S", 0.7531, 0.8364, 0.1123], ["Mo", 0.2538, 0.5032, 0.0558], ["S", 0.9199, 0.1695, 0.9985], ["S", 0.9201, 0.1693, 0.1123], ["Mo", 0.4203, 0.8361, 0.0551], ["S", 0.0874, 0.5046, 1.0], ["S", 0.0865, 0.5027, 0.1129], ["Mo", 0.4197, 0.3359, 0.0549], ["S", 0.0857, 0.0027, 0.9982], ["S", 0.0869, 0.0029, 0.1122], ["Mo", 0.5867, 0.6696, 0.0553], ["S", 0.2531, 0.3368, 0.9983], ["S", 0.2537, 0.3357, 0.1122], ["Mo", 0.7534, 0.0029, 0.0553], ["S", 0.4199, 0.669, 0.9984], ["S", 0.4206, 0.6704, 0.1123], ["Mo", 0.5867, 0.1696, 0.0548], ["S", 0.2526, 0.835, 0.9983], ["S", 0.2541, 0.837, 0.112], ["Mo", 0.7535, 0.5029, 0.0551], ["S", 0.4195, 0.1692, 0.9979], ["S", 0.4189, 0.1683, 0.1114], ["Mo", 0.9197, 0.8364, 0.0555], ["S", 0.5868, 0.5032, 0.9982], ["S", 0.5865, 0.5019, 0.112], ["Mo", 0.9203, 0.3362, 0.0554], ["S", 0.5869, 0.0026, 0.9981], ["S", 0.5866, 0.0035, 0.112], ["Si", 0.1773, 0.6813, 0.4455], ["O", 0.4733, 0.6399, 0.7923], ["O", 0.6301, 0.5872, 0.4585], ["Zr", 0.9948, 0.9905, 0.4014], ["O", 0.8185, 0.5197, 0.2304], ["O", 0.0491, 0.7206, 0.2749], ["O", 0.8686, 0.6465, 0.6017], ["O", 0.6338, 0.6949, 0.3705], ["Si", 0.4302, 0.705, 0.8396], ["Si", 0.2608, 0.4073, 0.5251], ["O", 0.585, 0.3064, 0.5888], ["Si", 0.45, 0.7942, 0.6745], ["O", 0.6931, 0.3263, 0.2972], ["O", 0.8091, 0.3542, 0.6782], ["O", 0.9127, 0.3204, 0.436], ["Si", 0.5433, 0.6276, 0.4198], ["O", 0.9567, 0.7347, 0.7561], ["Zr", 0.7507, 0.4352, 0.626], ["O", 0.0786, 0.8407, 0.5301], ["O", 0.3013, 0.6517, 0.6741], ["O", 0.8918, 0.0935, 0.3924], ["Si", 0.9733, 0.0571, 0.6111], ["Si", 0.7141, 0.2084, 0.7066], ["Si", 0.0877, 0.7563, 0.7234], ["O", 0.7252, 0.087, 0.6778], ["O", 0.2104, 0.3764, 0.4691], ["O", 0.9269, 0.1773, 0.6067], ["Zr", 0.964, 0.286, 0.7858], ["O", 0.7932, 0.4498, 0.3835], ["Zr", 0.8191, 0.4302, 0.4526], ["Si", 0.0999, 0.1457, 0.804], ["Si", 0.4368, 0.1666, 0.7409], ["Si", 0.1812, 0.8824, 0.2766], ["O", 0.472, 0.235, 0.8725], ["O", 0.0883, 0.2263, 0.7551], ["O", 0.2975, 0.143, 0.7127], ["O", 0.5058, 0.7299, 0.451], ["O", 0.1771, 0.0328, 0.3771], ["Si", 0.2369, 0.4452, 0.4157], ["O", 0.4014, 0.0444, 0.4114], ["O", 0.2103, 0.5779, 0.4132], ["Si", 0.1469, 0.5932, 0.6518], ["O", 0.4043, 0.0345, 0.7756], ["O", 0.5699, 0.7291, 0.87], ["O", 0.0551, 0.4707, 0.8172], ["O", 0.2961, 0.7499, 0.4877], ["O", 0.5757, 0.7667, 0.6543], ["O", 0.6475, 0.1714, 0.3759], ["O", 0.6564, 0.5274, 0.6608], ["O", 0.4678, 0.9118, 0.6352], ["O", 0.7928, 0.6285, 0.3131], ["Si", 0.4241, 0.7232, 0.5014], ["Si", 0.8836, 0.6598, 0.2627], ["Si", 0.0045, 0.3475, 0.5952], ["Si", 0.4345, 0.3111, 0.8294], ["O", 0.0487, 0.6195, 0.6902], ["O", 0.8212, 0.2759, 0.2243], ["O", 0.6186, 0.2744, 0.4589], ["O", 0.291, 0.08, 0.6196], ["O", 0.3693, 0.5766, 0.5295], ["O", 0.5254, 0.8565, 0.5358], ["Si", 0.7566, 0.316, 0.3483], ["O", 0.0811, 0.4252, 0.6456], ["O", 0.0549, 0.0197, 0.4692], ["O", 0.7713, 0.2179, 0.7615], ["O", 0.5985, 0.0324, 0.4624], ["O", 0.9937, 0.1766, 0.8382], ["Si", 0.2001, 0.0466, 0.6684], ["Si", 0.5637, 0.1309, 0.4272], ["Si", 0.1223, 0.5152, 0.8714], ["O", 0.5843, 0.2752, 0.2105], ["O", 0.0731, 0.6217, 0.8934], ["O", 0.556, 0.1852, 0.7028], ["Si", 0.7204, 0.6428, 0.5089], ["Si", 0.93, 0.8058, 0.8043], ["Si", 0.5986, 0.6403, 0.8265], ["O", 0.4723, 0.8603, 0.7291], ["O", 0.9877, 0.784, 0.8549], ["O", 0.873, 0.7882, 0.2365], ["O", 0.1332, 0.8848, 0.6855], ["O", 0.6804, 0.1047, 0.5589], ["Si", 0.9454, 0.9351, 0.2674], ["O", 0.0317, 0.5922, 0.4761], ["O", 0.2752, 0.9087, 0.3254], ["O", 0.0216, 0.9767, 0.7957], ["O", 0.7574, 0.7288, 0.8064], ["O", 0.8675, 0.8928, 0.3219], ["O", 0.8873, 0.78, 0.399], ["O", 0.1749, 0.7994, 0.4116], ["O", 0.9353, 0.0618, 0.2429], ["O", 0.4288, 0.0472, 0.5266], ["Si", 0.5571, 0.0172, 0.5199], ["O", 0.0351, 0.0396, 0.5606], ["O", 0.8318, 0.8122, 0.5097], ["O", 0.5344, 0.4772, 0.8423], ["O", 0.9071, 0.4138, 0.5774], ["O", 0.0734, 0.0792, 0.6567], ["O", 0.4168, 0.8387, 0.8234], ["Zr", 0.699, 0.6891, 0.6231], ["Si", 0.9994, 0.926, 0.517], ["O", 0.1507, 0.6634, 0.5997], ["O", 0.3298, 0.3153, 0.5417], ["Zr", 0.0094, 0.6467, 0.5516], ["O", 0.6263, 0.6178, 0.5574], ["O", 0.8033, 0.5544, 0.5104], ["Si", 0.7313, 0.3501, 0.2399], ["O", 0.2919, 0.596, 0.8688], ["O", 0.4902, 0.3007, 0.7757], ["Si", 0.9531, 0.2592, 0.3883], ["O", 0.277, 0.9079, 0.229], ["O", 0.1092, 0.9824, 0.2754], ["O", 0.2605, 0.228, 0.8252], ["O", 0.2134, 0.7777, 0.7593], ["O", 0.3978, 0.4949, 0.401], ["O", 0.123, 0.3255, 0.3805], ["O", 0.122, 0.3741, 0.5554], ["O", 0.0662, 0.3784, 0.906], ["Zr", 0.4002, 0.1863, 0.5634], ["Si", 0.7895, 0.7382, 0.3512], ["Zr", 0.668, 0.9875, 0.6162], ["O", 0.8979, 0.3055, 0.3401], ["Si", 0.3783, 0.8775, 0.7709], ["O", 0.8201, 0.9156, 0.6174], ["Si", 0.2599, 0.9472, 0.3815], ["H", 0.5604, 0.3311, 0.19], ["H", 0.3591, 0.9983, 0.224], ["H", 0.9016, 0.2961, 0.244], ["H", 0.8479, 0.0532, 0.2324], ["H", 0.9958, 0.7034, 0.8649], ["H", 0.0435, 0.2905, 0.89], ["H", 0.4129, 0.1354, 0.8762], ["H", 0.1248, 0.6809, 0.9207]]}, "definitions": "The barrier for holes is the channel's valence edge less the insulator's, and that for electrons is the insulator's conduction edge less the channel's. By our own rule, the glass's valence edge passes over one filled level for every 20 anions, which in oxides usually puts it 0.2 to 0.7 eV under the highest, and with nitrogen can put it further. Its conduction edge passes over up to as many empty levels that are spread over fewer than ten atoms.", "run_times": ["r²SCAN and HSE06 on the channel in our DFT code, 2 runs (3 to 12 atoms): 8 to 30 s each on 16 vCPUs (AMD EPYC, Intel Xeon).", "melt, quench and vibrations of the glass with PET-MAD, 6 runs (105 atoms): 2,096 to 2,919 s each on 4 vCPUs (AMD EPYC).", "r²SCAN relaxation of the glass in our DFT code, 6 runs (105 atoms): 147 to 298 s each on 16 vCPUs (AMD EPYC, Intel Xeon).", "levels of the glass in our DFT code, once with HSE06 and twice with dielectric-dependent PBE0, 6 runs (105 atoms): 172 to 448 s each on 16 vCPUs (AMD EPYC, Intel Xeon).", "melt and quench of the film with PET-MAD, 16 runs (132 atoms): 1,744 to 2,681 s each on 4 vCPUs (AMD EPYC).", "relaxation of the sheet on the film with PET-MAD and D3, 16 runs (168 atoms): 246 to 754 s each on 4 vCPUs (AMD EPYC, Intel Xeon).", "r²SCAN+rVV10 relaxation of the stack in our DFT code, 16 runs (168 atoms): 66 to 124 s each on 16 vCPUs (AMD EPYC, Intel Xeon)."]}